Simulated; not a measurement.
{"formula": "Sc3ZrPt2", "space_group": "Pmc2_1", "property": "optical response and colour of a metal", "method": {"name": "r²SCAN", "program": "dft", "known_error": "In our tests on 21 metals, its reflectance near 633 nm missed the measured one by 4 percentage points in the median, but by 19 to 28 in copper, TiN and AuAl₂, and in an earlier test by 38 in VN."}, "notes": ["The spectrum is that of independent particles, without local fields or spin–orbit coupling. The free electrons' damping isn't calculated, but taken as 0.1 eV. The transitions between bands are smeared by 0.1 eV, and their lifetimes, which would smooth peaks and dips, are left out.", "A reflectance is a flat surface's at normal incidence, and the colour is that of its mirror reflection in daylight. They and ε are means over polarisations. The film is free-standing and has that mean ε, and the sunlight is AM1.5G. The sphere is far smaller than the wavelength, and a value for a range is a mean over photon energy.", "The lowest plasmon is taken as the first energy at which ε₁ rises through zero with an ε₂ under 2, or under 5 if that zero is sharp. The strongest peak of energy loss can lie far higher. Over 8 eV ε₁ often grazes zero, so the plasmon can be many eV wide, and another zero could have counted. Its energy hasn't been tested against measurement."], "structure": {"cell": {"a": 4.523, "b": 8.252, "c": 6.548}, "sites": [["Sc", "2a", 0, 0.0758, 0], ["Sc", "2a", 0, 0.3266, 0.3648], ["Sc", "2b", 0.5, 0.1681, 0.6595], ["Zr", "2b", 0.5, 0.4237, 0.0204], ["Pt", "2a", 0, 0.3468, 0.7761], ["Pt", "2b", 0.5, 0.1562, 0.2514]], "relaxed_in": "r²SCAN", "starting_structure": "a calculated one from the Alexandria database"}, "values": {"unscreened_plasma_energy_of_free_electrons_eV": 2.39, "least_unscreened_plasma_energy_over_polarisations_eV": 2.18, "polarisation_of_plasmon_and_onset": "along a", "lowest_plasmon_eV": 13.51, "interband_onset_eV": null, "reflectance_percent": {"450 nm": 41, "550 nm": 48, "633 nm": 51, "650 nm": 51}, "permittivity_at_633_nm": {"ε1": 2.0, "ε2": 19}, "interband_ε2": {"0.5 eV": 51, "0.75 eV": 33, "1 eV": 24, "1.25 eV": 21, "1.5 eV": 21, "2 eV": 19, "3 eV": 10, "5 eV": 11}, "colour_CIELAB": {"L*": 75, "a*": 0, "b*": 8, "C*": 8}, "sunlight_absorbed_by_an_opaque_piece_percent": 49, "daylight_through_a_10_nm_film_percent": 28, "width_of_hyperbolic_range_eV": 0.0, "absorption_of_a_small_sphere_in_water_um2_per_um3": {"400 to 700 nm": 17, "700 to 1350 nm": 6.1}, "mean_interband_ε2_from_800_to_2500_nm": 28}, "ground_state": {"method": "r²SCAN", "program": "dft", "energy_above_hull_meV_per_atom": 18, "magnetic_order": "none"}, "notes_on_the_results": {"notes": ["The free electrons' plasma energy is 2.39 eV (2.6 along a, 2.4 along b and 2.2 along c). The plasmon is given for light polarised along a, where the crystal conducts best. That polarisation's ε₁ first rises through zero at 1.15 eV, but with an ε₂ of 17 that is too damped to count as a plasmon. The lowest zero that is sharp, or has little loss, is the plasmon at 13.51 eV.", "For light polarised along a, the ε₂ of the transitions between bands is already over 1 at 0.3 eV, the lowest energy that is looked at, so no onset is given. A clear window, in which it stays under 1 just above the plasmon, is looked for only where the plasmon lies under 5 eV.", "At 633 nm, depending on the polarisation, it reflects 48% along a, 52% along b and 54% along c, a contrast of 6 points.", "The absorption of a small sphere of it in water has no strong, clear peak between 0.5 and 5 eV, but rises to 46 μm² per μm³ by 5 eV. The sphere's plasmon needs ε₁ near −3.5 and a small ε₂.", "From 2.18 eV to 3.08 eV, ε₁ is negative for one polarisation and positive for another, and that is the widest of several such stretches. But to count as hyperbolic it has to be larger in size than ε₂ in both, and no such range is 0.05 eV wide. Within that stretch it comes nearest at 2.92 eV, where ε is 3.1 + 9.6i along a, 3.9 + 11i along b and −1.4 + 11i along c."]}, "run_times": {"this_property": ["r²SCAN single point with independent-particle optics (12 atoms, 240 k-points, 120-point k-mesh for the optics, 212 bands, k·p interpolation between the k-points): 2.6 min on 4 vCPUs (AMD EPYC)."]}}